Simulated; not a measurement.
{"formula": "Ag2CrO4", "space_group": "Pnma", "property": "the gap in a hybrid whose exact exchange follows the crystal's screening at every distance", "method": {"name": "a range-separated dielectric-dependent hybrid, starting from the crystal as relaxed in r²SCAN", "program": "dft", "run_in": "DD-RSH-CAM with spin–orbit coupling", "in_general": "DD-RSH-CAM (Chen et al., 2018, Phys. Rev. Materials 2, 073803) has full exact exchange at short range, and at long range a share 1/ε∞, by r²SCAN. Elements beyond Ni bring spin–orbit coupling, except beside some lanthanides. Zero-point motion is omitted. On 37 semiconductors without O or Cu, at measured cells, its mean error was 0.16 eV, and plain HSE06's 0.22. Many oxides' gaps are 0.5 to 1 eV too wide. The DFT code gives the permittivity, the screening and the levels. Our own scripts fit the range, and find the band edges, taking levels between the k-mesh's points from a like hybrid of shorter range.", "caveats": ["Where a band edge is made of d levels whose shell isn't full, DD-RSH-CAM's gap can be far too wide: by 1 to 3 eV in the monoxides from MnO to NiO (Liu et al., 2020, J. Phys.: Condens. Matter 32, 015502). In our tests it is 0.7 eV too wide in TiO₂, whose shell is empty, and in LiCoO₂, whose cobalt has no moment, it is 6.5 eV where HSE06 gives 4.2."]}, "notes": ["The DFT code calculated the crystal as relaxed in r²SCAN, with no atom moved, and made its orbitals self-consistent in the dielectric-dependent hybrid DD-RSH-CAM. Here its share of exact exchange falls from 100% at short range to 16.0% at long range, and the rest is PBE's. The share is half way down when two electrons are 0.35 Å apart.", "Where a band edge is made of d levels whose shell isn't full, DD-RSH-CAM's gap can be far too wide: by 1 to 3 eV in the monoxides from MnO to NiO (Liu et al., 2020, J. Phys.: Condens. Matter 32, 015502). In our tests it is 0.7 eV too wide in TiO₂, whose shell is empty, and in LiCoO₂, whose cobalt has no moment, it is 6.5 eV where HSE06 gives 4.2."], "values": {"band_gap_by_DD-RSH-CAM_in_eV": 3.37, "excess_of_the_least_direct_gap_over_the_band_gap_by_DD-RSH-CAM_in_eV": 0.05, "electronic_permittivity_by_r²SCAN": 6.24, "inverse_range_of_the_screening_in_Å⁻¹": 1.35}, "structure": {"cell": {"a": 10.028, "b": 6.942, "c": 5.51}, "sites": [["Ag", "4a", 0, 0, 0], ["Ag", "4c", 0.1355, 0.25, 0.5086], ["Cr", "4c", 0.3176, 0.25, 0.0223], ["O", "4c", 0.1534, 0.25, 0.0782], ["O", "4c", 0.3496, 0.25, 0.729], ["O", "8d", 0.1152, 0.5566, 0.6482]], "relaxed_in": "r²SCAN", "starting_structure": "a measured one from the Crystallography Open Database"}, "notes_on_the_results": {"notes": ["The share at long range is the inverse of the electronic permittivity, which by perturbation theory in r²SCAN is 6.24, the mean of the principal values 5.95, 6.26 and 6.51.", "The inverse range, μ = 1.35 Å⁻¹, is fitted to the screening, as calculated at 1590 wavevectors in the random-phase approximation on r²SCAN's bands.", "Band gap in DD-RSH-CAM, with spin–orbit coupling: 3.37 eV, indirect, from Γ to the zone-boundary point k = (0, 0, 0.5). The least direct gap is 3.41 eV, at a point near k = (0, 0, 0.33). Without the coupling the band gap is 3.40 eV. The change that the coupling makes was found on a coarser k-mesh. Here k is in the reciprocal axes of the conventional cell."]}, "run_times": {"this_calculation": ["r²SCAN DFPT permittivity and Born charges with their ground state (28 atoms, 54 k-points, further k-points of its own for the field's response): 85 s on 16 vCPUs (AMD EPYC).", "RPA@r²SCAN dielectric matrix at one q-point with its ground state (28 atoms, 2 k-points, 1,600 empty bands, 150 eV screening cutoff): 98 s on 16 vCPUs (Intel Xeon).", "DD-RSH-CAM single point, 2 runs (28 atoms): 81 s (12 k-points) and 13 min (54 k-points) on 16 vCPUs.", "DD-RSH-CAM's screened stand-in single point with band energies, 2 runs (28 atoms, bands at 7 k-points): 3.9 min (12 k-points) and 15 min (54 k-points) on 16 vCPUs (Intel Xeon).", "r²SCAN+SOC single point with band energies (28 atoms, 18 k-points, with a search for the band edges over many further k-points): 26 s on 16 vCPUs (Intel Xeon).", "DD-RSH-CAM+SOC single point (28 atoms, 12 k-points): 7.8 min on 32 vCPUs (AMD EPYC).", "DD-RSH-CAM's screened stand-in+SOC single point with band energies (28 atoms, 12 k-points, bands at 2 k-points): 18 min on 8 vCPUs (AMD EPYC).", "Together these used 16 vCPU-hours."]}}